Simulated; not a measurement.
{"formula": "YbZn2P2", "space_group": "P-3m1", "property": "phonon-limited electrical resistivity", "method": {"name": "An attempt at harmonic phonons and their coupling to the electrons by linear response in r²SCAN, without spin–orbit coupling, and then at the Boltzmann equation, whose result our own script scales to the converged plasma energy", "program": "dft", "known_error": "In our tests it gave 0.35 to 1.6 times the measured resistivities of 37 compounds, and typically 0.85 times, but no crystal in those tests has f electrons among its bands. Those runs had passed the checks that this one failed."}, "notes": ["The DFT code relaxed the crystal again in r²SCAN, where its volume is the same. Linear response gave its harmonic phonons and their coupling to the electrons, on a mesh that stands for a supercell 12 Å wide. The electrons' smearing of 0.4 eV, with which the phonons were calculated, can hide a weak charge-density wave. For the sums over the Fermi surface, the phonons and their coupling were interpolated onto a much denser mesh.", "The remaining notes are on the crystal's structure and ground state.", "r²SCAN binds trivalent Yb too weakly, by about 0.6 eV for each Yb atom beyond its usual error, and divalent YbCl₂ by 0.4, in our tests against measurement."], "caution": "Some of these results are doubtful; see the notes after them.", "structure": {"cell": {"a": 4.01, "c": 6.617}, "sites": [["Yb", "1a", 0, 0, 0], ["Zn", "2d", "1/3", "2/3", 0.363], ["P", "2d", "1/3", "2/3", 0.7422]], "relaxed_in": "r²SCAN", "starting_structure": "a measured one from the Crystallography Open Database"}, "values": {"resistivity_300K_microohm_cm": null}, "ground_state": {"method": "r²SCAN", "program": "dft", "energy_above_hull_meV_per_atom": 0, "magnetic_order": "none"}, "notes_on_the_results": {"notes": ["No value is given. It is a semimetal or a poor metal, with a plasma energy of 1.0 eV in r²SCAN, whose few carriers depend too much on the functional and the mesh.", "The run's numbers follow all the same. They may be far off.", "By the Boltzmann equation, phonons give a perfect crystal 60.3 μΩ cm at 300 K, as the inverse of its mean conductivity. It is 46.8 in the plane of a and b, and 142 along c.", "Carriers, in r²SCAN: a plasma energy of 1.04 eV, 0.12 states per eV per atom at the Fermi level, and a root mean square speed of 0.25 × 10⁶ m/s. The plasma energy is a root mean square over directions. It is 1.21 in the plane of a and b, and 0.557 along c. The density of states is averaged over much less than 0.1 eV, and a mean over that range differs from it.", "Scattering: λ = 0.05, and λ_tr = 0.09 with each collision counted by how much it turns the current. Half of λ_tr comes from phonons under 14.8 meV. The lifetime, by Drude's formula, is 74.7 fs.", "In μΩ cm, the resistivity is 1207 λ_tr over the square of the plasma energy in eV, times 0.93 for how fully 300 K excites the phonons, and times 0.67 for the rest: the current favours the states that scatter least, and the bands change within kT of the Fermi level. With only the temperature and the phonons' excitation changed, as in Ziman's formula, it rises by 0.378% per K at 300 K, and falls to 8.79 μΩ cm at 77 K, where that formula errs high. Half of the resistivity at 77 K comes from phonons under 12.9 meV.", "The mean free path, weighted by the current, is 25.7 nm. A square wire 8 nm wide along a, the best of three directions at right angles, would have 149 μΩ cm, if its walls scatter every electron diffusely. That isn't converged, so it isn't among the values.", "By Drude's formula, the resistivity is scaled from the plasma energy on the Fermi surface's mesh to the converged one. The mean free path isn't scaled, and its change with the mesh isn't given. With an eighth of the points on the mesh for the Fermi surface, the resistivity comes out 10% lower, and changes by up to 23% along single directions, and the wire's differs by 29%. That is usually mostly the coarser mesh's own error, and no error bar. The full mesh's density of states is within 3% of the converged one. The phonons' own mesh wasn't refined. At q = (0.5, 0, 0) and q = (0.5, 0, 0.5) in the reciprocal axes of the cell that is given, where a distortion would double the primitive cell, the phonons are merely interpolated, so an instability there could be missed. The usual correction of the interpolated phonons, from a finer mesh of k-points, couldn't be had, so they are interpolated plainly, which can put λ a fifth or more off.", "r²SCAN treats the f electrons of Yb as ordinary band electrons, which is wrong where they are nearly localised. Their repulsion, which is left out, makes them heavier and scatters the carriers, so the real resistivity may be several times higher. Semilocal functionals put Yb's filled 4f levels too high, which makes metals of some of its compounds that are really insulators, and this may be one. Spin–orbit coupling is left out, which may matter with Yb.", "The remaining notes are on the crystal's structure and ground state.", "r²SCAN puts ytterbium's filled 4f states too high, which often closes a gap. In that functional the crystal's electrons nearly fill whole bands, so the real one may well be a semiconductor.", "Spin–orbit coupling takes the ground state's density of states at the Fermi level from 0.15 to 1.23 per eV per atom. So large a change may come from a sharp peak, and is then unreliable."]}, "run_times": {"this_property": ["r²SCAN single point, 2 runs (5 atoms): 5 s (144 k-points) and 13 s (1,176 k-points) on 4 vCPUs (AMD EPYC).", "r²SCAN relaxation (5 atoms, 450 k-points, 3 steps): 12 s on 4 vCPUs (AMD EPYC).", "r²SCAN DFPT electron–phonon coupling with its ground state, Boltzmann resistivity and Eliashberg equations (5 atoms, 486 k-points, 18-point q-mesh, 9,216-point fine k- and q-mesh): 32 min on 60 vCPUs (Intel Xeon).", "Together these used 32 vCPU-hours."]}}